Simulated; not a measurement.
{"property": "XPS core-level shifts at a defect", "host": "germanium", "formula": "Ge", "space_group": "Fd-3m", "defect": "Si on a site of Ge next to an interstitial O", "symbol": "Si_Ge–O_i(0)", "charge": 0, "series": ["Core-level shifts of O in germanium", "Core-level shifts of Si in germanium", "Core-level shifts of the host's atoms around a guest on a site of Ge next to an interstitial O in germanium"], "method": "Every value is calculated by DFT, and not measured, in the plane-wave PAW program VASP 6.6.1. The cell has 216 sites, on the measured lattice (at 298 K, doi:10.1107/S0021889875010965), with one mean-value k-point, a cutoff of 410 eV, a finer grid for the density than usual and the PAW files Ge_GW, O and Si_GW. The Ge that gets a hole has Ge_d_GW instead, whose d shell is in the valence, both with the hole and without, but not in the relaxation or the table of atoms. The start is the lowest state of this charge in an earlier search of many sites, shapes and spins, in r²SCAN and HSE06. Its relaxation is in the meta-GGA r²SCAN, as a closed shell. That state's bonds, charges and core levels are used to choose at most three atoms, within 5.5 Å of the defect. On that structure, r²SCAN, the screened hybrid HSE06 and the GGA PBEsol give each one's binding energy as the difference of two total energies (ΔSCF), without and with a whole core hole. Its electron leaves the cell, the valence electrons relax, and the atoms and the other core electrons are held. The hole has no spin, and there is no spin–orbit coupling. Such an energy holds a constant of the PAW file, so only its shift is given, from a reference in the same supercell. Our own code aligns each cell with the perfect one by its far atoms' core levels, and takes out the potential of a charged defect's images, as Kumagai and Oba's point charges (Phys. Rev. B 89, 195205) in the crystal's calculated static permittivity. Bader charges are from critic2, with the smooth valence density summed in the whole density's basins, so they can differ from all-electron ones. The warm-ups start from neutral atoms' density, which in a charged cell draws a harmless warning from VASP's mixer (BRMIX).", "definitions": "A positive shift is to a higher binding energy. It's that between two peaks of one sample, with one Fermi level, in the limit of few defects. A defect that moves the Fermi level also moves all the peaks together, which isn't counted. A charged defect's own potential is counted, with no screening by free carriers or by a nearby defect of the other sign. The initial-state part is from the Kohn–Sham core level in the ground state, and the screening part is the rest, which is negative where the electrons screen the hole better than at the reference. The final state is the one that an SCF with a closed shell reached, and there are no satellites, widths or intensities. Few atoms lie beside a dilute defect, so a shift doesn't show that its peak could be seen. A small v is a vacancy.", "lab_check": "This method missed its lab check, whose mark was a mean miss of 25%. On 36 shifts of a host's atom with one or two known bonds changed, r²SCAN's mean miss was 0.63 eV, or 56% of the measured shifts' mean size (59% in HSE06 and 52% in PBEsol). Of the 34 that were measured at 0.3 eV or more, it gave 33 the right sign and 1 almost no shift, but it gave the smaller shift of Si–H in silicon the wrong sign. All are lines of O, C, Si, Ge or As, so no metal's line was checked, and none was measured at a lone defect in a bulk crystal. They are of the same bond at a surface, at an interface or in a film, where its strain, screening and charge differ. Our shift was too large in 13 of the 14 where our defect was charged (mostly O–H), and too small in 15 of the 22 where it was neutral. On 6 shifts between two forms of a guest, mostly in heavily doped or implanted samples, r²SCAN's mean miss was 2.55 eV (89%), with every sign right. Most of that miss is from two shifts in SiO₂ between forms of opposite charge, which it made about 2.5 times too large.", "known_error": "In our tests in r²SCAN, a cell about twice as large moved 35 shifts at 16 charged defects by a mean 0.02 eV (1.5% of their mean size) and at most 0.08, and 12 shifts at 6 neutral ones by a mean 0.04 eV (6%) and at most 0.15, at a deep defect in silicon. A cutoff of 600 eV with harder PAW files for the light elements moved 20 shifts by a mean 0.01 eV (0.7%). Like atoms' core levels in the perfect cells differ by up to 0.04 eV, and mostly by under 0.01, so a shift of under 0.1 eV means little. Searching 61 defects again, with three times the random moves, found a lower state at 7 of their 183 stable charges (4%).", "notes": ["With one k-point, atoms that should be alike beside a deep defect in silicon can differ in their places and shifts, and the most shifted of them is the one given. This host's narrow gap probably gives it the same error.", "In our tests on a few gas molecules, the frozen core of this PAW file for Si made Si 2p shifts about 10% larger than all-electron ΔSCF's in PySCF with bonds to F or Cl, and about 20% with bonds to O."], "lines": [{"line": "O 1s", "atom": "O1", "which": "the defect's own O", "neighbours_in_r²SCAN": "1 Si at 1.61 Å and 1 Ge at 1.79 Å", "Bader_charge_in_r²SCAN_e": -1.48, "against": "the line of O_i(0) in the same crystal", "shift_eV": {"r²SCAN": 0.61, "HSE06": 0.61, "PBEsol": 0.57}, "agreement_between_methods": "The three methods agree on the sign. They span 0.04 eV, or 7% of their mean size.", "parts_in_r²SCAN_eV": {"initial_state": 0.24, "screening": 0.37}, "alignment_and_images_included_in_r²SCAN_eV": 0.0, "reference_sites_in_r²SCAN": [{"neighbours": "2 Ge at 1.79 Å", "Bader_charge_e": -1.22}]}, {"line": "Si 2p", "atom": "Si2", "which": "the defect's own Si", "neighbours_in_r²SCAN": "1 O at 1.61 Å and 3 Ge at 2.37 to 2.39 Å", "Bader_charge_in_r²SCAN_e": 1.26, "against": "the line of Si_Ge(0) in the same crystal", "shift_eV": {"r²SCAN": 0.38, "HSE06": 0.36, "PBEsol": 0.32}, "agreement_between_methods": "The three methods agree on the sign. They span 0.06 eV, or 17% of their mean size.", "parts_in_r²SCAN_eV": {"initial_state": 0.03, "screening": 0.35}, "alignment_and_images_included_in_r²SCAN_eV": 0.01, "reference_sites_in_r²SCAN": [{"neighbours": "4 Ge at 2.41 Å", "Bader_charge_e": 0.35}]}, {"line": "Ge 2p", "atom": "Ge3", "which": "the Ge whose bonds the defect changes most, or one of several such, which is on or near a site of its own, 1.8 Å from the nearest part of the defect", "neighbours_in_r²SCAN": "1 O at 1.79 Å and 3 Ge at 2.42 Å", "Bader_charge_in_r²SCAN_e": 0.55, "against": "the line of Ge in the perfect crystal", "shift_eV": {"r²SCAN": 0.37, "HSE06": 0.37, "PBEsol": 0.32}, "agreement_between_methods": "The three methods agree on the sign. They span 0.05 eV, or 14% of their mean size.", "parts_in_r²SCAN_eV": {"initial_state": 0.1, "screening": 0.27}, "alignment_and_images_included_in_r²SCAN_eV": 0.02, "reference_sites_in_r²SCAN": [{"neighbours": "4 Ge at 2.45 Å", "Bader_charge_e": 0.0}]}], "structure_in_r²SCAN": {"shape": "One O lies between the sites, with 1 Si at 1.61 Å and 1 Ge at 1.79 Å. One Si lies 0.35 Å from a 4-fold site of Ge, with 1 O at 1.61 Å and 3 Ge at 2.37 to 2.39 Å. Those two atoms are 1.61 Å apart.", "largest_force_eV_per_Å": 0.04, "triplet_above_the_closed_shell_at_this_structure_and_k_point_eV": 0.73, "references": {"O_i(0)": "One O lies between the sites, with 2 Ge at 1.79 Å. Of the host's other atoms, these have drawn apart: Ge–Ge from 2.45 to 3.36 Å.", "Si_Ge(0)": "One Si lies on a 4-fold site of Ge, with 4 Ge at 2.41 Å."}, "primitive_cell_Å": ["0.0000 2.8289 -2.8289", "-2.8285 -2.8288 0.0000", "0.0000 2.8289 2.8289"], "supercell_matrix": [[3, 6, 3], [3, 0, 3], [3, 0, -3]], "nearest_image_Å": 17}, "run_times": ["r²SCAN relaxation in VASP, with core levels and a triplet's single point, 2 runs (216 to 217 atoms): 640 to 6,417 s each on 16 vCPUs (AMD EPYC).", "r²SCAN relaxation of the perfect cell in VASP, with core levels (216 atoms): 403 s on 16 vCPUs (AMD EPYC).", "r²SCAN relaxation in VASP, with no result: 1,777 s on 16 vCPUs (Intel Xeon).", "r²SCAN relaxation in VASP, with core levels and a triplet's single point (217 atoms): 1,812 s on 32 vCPUs (AMD EPYC).", "r²SCAN single point in VASP, and its Bader charges in critic2, 4 runs (216 to 217 atoms): 897 to 1,614 s each on 16 vCPUs (AMD EPYC, Intel Xeon).", "r²SCAN single points without a core hole and with each, in VASP, from a semilocal warm-up, 5 runs (216 to 217 atoms): 807 to 2,767 s each on 16 vCPUs (AMD EPYC, Intel Xeon).", "HSE06 single point without a core hole, in VASP, from a semilocal warm-up, 6 runs (216 to 217 atoms): 1,335 to 2,544 s each on 16 vCPUs (AMD EPYC, Intel Xeon).", "HSE06 single point with a core hole, in VASP, from a semilocal warm-up, 6 runs (216 to 217 atoms): 1,423 to 2,879 s each on 16 vCPUs (AMD EPYC).", "PBEsol single points without a core hole and with each, in VASP, from a semilocal warm-up, 5 runs (216 to 217 atoms): 281 to 1,166 s each on 16 vCPUs (AMD EPYC, Intel Xeon).", "PBEsol single point without a core hole, in VASP, from a semilocal warm-up (216 atoms): 180 s on 16 vCPUs (AMD EPYC)."]}